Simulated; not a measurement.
{"formula": "Tl2Ba2CaCu2O8", "space_group": "I4/mmm", "property": "orbital make-up of the electronic states", "method": {"name": "r²SCAN+U (U = 3 eV on Cu), with Löwdin's projections of the states", "program": "our DFT code", "known_error": "In our tests on eleven compounds of Cr to Ni, VASP's U, which acts on other orbitals than our DFT code's, gave the d states 1 to 9 points more of the valence edge, in one made the lowest empty state another band's, and moved the d states' centre up by up to 0.4 eV and the anion's p down by up to 0.6 in the five where those were compared, while another choice of orbitals often changes a share by 10 to 60% of itself."}, "notes": ["Our DFT code projects the states on free atoms' orbitals, made orthogonal by Löwdin's method, and our own script averages over energy, so counts and shares are approximate.", "A shell's centre is the mean energy of the middle 80% of its filled states, over all its element's atoms, and its marks are the means around their 10% and 90% points. Its count includes its share of the bonds, so a formally empty shell has one too.", "What a shell has below the lowest energy that is counted, as in the 2s bands of N, O and F, is left out, so its count can be short.", "Energies are from the Fermi level, and states are counted down to −12 eV, or −17 for Tl 6s and Ba 5p. A shell may have gaps between its marks, so its centre is a mean and needn't be a level. Weight in a distant band can pull a mark far out, and the centre too.", "The U lowers the filled states of the shell that it acts on and raises the empty ones, so these figures depend on its size.", "Densities of states are of both spins, and are converged to about 5%, except beside narrow peaks and in dips. Those at the Fermi level are averaged over about 0.1 eV, so beside a steep edge they take in its tail.", "The rest of the states lies in shells that aren't named, such as most elements' outer s, or in no orbital, as between the atoms. Most metals' empty p shells aren't projected on, so their neighbours' counts and shares take in part of that weight.", "The empty d shells of Ba and Ca are projected on for the shares, and not for the counts.", "The d shells of Ba and Ca are wide enough to take in part of the neighbours' states, so their weight at the Fermi level can be too high.", "These states are calculated without spin–orbit coupling, which would split Ba 5p and Tl 6p.", "The remaining notes are on the crystal's structure and ground state.", "r²SCAN+U can choose the wrong magnetic order, or give one to a crystal that really has none."], "caution": "The crystal's structure or ground state is in some doubt; see the notes after the results.", "values": {"filled_shells": {"Tl 6s": {"electrons_per_atom": 0.8, "centre_eV": -6.43, "lower_mark_eV": -7.2, "upper_mark_eV": -4.5}, "Tl 6p": {"electrons_per_atom": 0.8, "centre_eV": -3.85, "lower_mark_eV": -7.9, "upper_mark_eV": -2.4}, "Ba 5p": {"electrons_per_atom": 5.9, "centre_eV": -11.44, "lower_mark_eV": -11.8, "upper_mark_eV": -10.5}, "Cu 3d": {"electrons_per_atom": 9.3, "centre_eV": -3.84, "lower_mark_eV": -5.3, "upper_mark_eV": -1.6}, "O 2p": {"electrons_per_atom": 5.1, "centre_eV": -2.63, "lower_mark_eV": -5.6, "upper_mark_eV": -1.0}}, "states_at_the_fermi_level_per_eV_per_atom": 0.069, "mean_states_per_eV_per_atom_in_ranges_from_the_fermi_level": {"−1.5 to 0 eV": 0.52, "−0.3 to 0 eV": 0.1, "0 to 0.3 eV": 0.032, "0 to 1.5 eV": 0.058}, "shares_at_the_fermi_level_percent": {"O 2p": 70, "Cu 3d": 15, "Tl 6s": 5, "Tl 6p": 2, "the rest": 8}, "states_at_the_fermi_level_per_eV_per_atom_of_its_element": {"Tl 6s": 0.028, "Tl 6p": 0.008, "Ba 5d": 0.001, "Ca 3d": 0.003, "Cu 3d": 0.076, "O 2p": 0.091}}, "structure": {"cell": {"a": 3.917, "c": 30.105}, "sites": [["Tl", "4e", 0, 0, 0.2871], ["Ba", "4e", 0, 0, 0.1145], ["Ca", "2a", 0, 0, 0], ["Cu", "4e", 0, 0, 0.4495], ["O", "4d", 0, 0.5, 0.25], ["O", "4e", 0, 0, 0.356], ["O", "8g", 0, 0.5, 0.0514]], "relaxed_in": "r²SCAN+U (U = 3 eV on Cu)", "starting_structure": "a calculated one from the Materials Project"}, "ground_state": {"method": "r²SCAN+U", "program": "our DFT code", "energy_above_hull_meV_per_atom": 28, "magnetic_order": "antiferromagnetic"}, "notes_on_the_results": {"notes": ["Within 1.5 eV of the Fermi level the density of states, per eV and atom and averaged over about 0.1 eV, is highest (0.98) at −1.30 eV. It stays above half of that from −2.48 to −0.63 eV, which reaches beyond those 1.5 eV. Within 1.5 eV of the Fermi level it is lowest (0.023) at +0.25 eV.", "The remaining notes are on the crystal's structure and ground state.", "Another structure of this formula, one from the Materials Project in space group I4/mmm too but with its atoms arranged differently, lies 26 meV per atom below the crystal.", "The electrons with a U may settle in several states, and this is the lowest that a search found in this cell.", "The crystal comes out as a metal with its U, which suits insulators: a U favours moments, and an order of charges or orbitals that would open a gap can be missed."]}, "run_times": {"this_property": ["Our DFT code, r²SCAN+U single point with density of states, 2 runs (30 atoms, 7×7×7 k-mesh, 12×12×12 k-mesh for the density of states, spin-polarised): 7.6 to 8.3 min each on 16 vCPUs (AMD EPYC).", "Of these, the runs added for the analysis of the shells (methods run: r²SCAN+U) used 2.0 vCPU-hours.", "Of these, the runs added for the analysis of the Fermi level (methods run: r²SCAN+U) used 2.2 vCPU-hours.", "A calculation may also rest on runs that weren't added for it."]}}